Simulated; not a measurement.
{"series": "Zr(Cp)* → Zr(cyclo[CCHCHCHCH])* + H* (Cp is cyclopentadienyl, C5H5), on the clean faces of conductors", "what_changes": "the face", "about": "These values are gathered from the members' own records, and the series may have further members that aren't given here. A pair of members is compared in the methods that have both. The methods disagree on it if two put it in opposite orders, each by more than any stated margin, and it's otherwise too close to tell if one is within that margin. Signs are counted likewise. A percentage is null where the mean size is within the margin. Agreement between methods doesn't show that they're right.", "quantities": [{"quantity": "the reaction's energy, in eV", "methods_and_checks": ["Plane-wave PAW DFT. rev-vdW-DF2 made the structures and vibrations, from starts that learned potentials proposed, and r²SCAN+rVV10, optB88-vdW and RPBE are single points on those structures. optB88-vdW is close kin to rev-vdW-DF2, so their agreement shows little, and RPBE has no dispersion, so it binds large fragments too weakly. A star marks what is adsorbed. Each fragment is alone in its cell on a clean face, where a film that grows is crowded and rough. Energies are electronic, with no zero-point energy unless they say so. Against 9 binding energies of H, O and small molecules on Ru, Rh and Ir, derived from measurements, the mean absolute error was 0.33 eV (29% of the mean size) in rev-vdW-DF2, 0.49 (43%) in r²SCAN+rVV10, 0.33 (29%) in optB88-vdW and 0.29 (25%) in RPBE. In rev-vdW-DF2, all of them were too strong. RPBE's error is mostly that of NH₃ and two alkanes, which it binds too weakly or not at all. In rev-vdW-DF2, 7 differences between them of over 0.2 eV (0.61 on average) were 25% off, and 100% had the right sign. So rev-vdW-DF2 missed our pass mark (0.2 eV and 25%, with differences under 50% off and 85% right in sign). Trends between faces are barely tested. No measured case had a halogen, a precursor or a large ligand, or was on Mo or a compound. In all 26 whole reactions that were checked against tabulated enthalpies (of metal halides, carbonyls and RuO₄), all four methods put the way from the gaseous precursor to the film too far uphill, by a mean 1.6 to 1.9 eV a molecule (47% to 57% of the mean size). Their spread doesn't show this error, and how it's shared among the steps is unknown."], "members": [{"member": "D0₂₃-ZrAl₃(110)", "rev-vdW-DF2": 0.56, "r²SCAN+rVV10": 0.59, "optB88-vdW": 0.58, "RPBE": 0.76}, {"member": "ZrSi₂(021)", "rev-vdW-DF2": 0.34, "r²SCAN+rVV10": 0.32, "optB88-vdW": 0.43, "RPBE": 0.74}], "agreement": {"margin": 0.05, "all methods but RPBE": {"on_each_member's_sign": {"agree": 2, "disagree": 0}, "on_each_pair's_order": {"agree": 1, "disagree": 0}}, "all methods": {"on_each_member's_sign": {"agree": 2, "disagree": 0}, "on_each_pair's_order": {"agree": 0, "disagree": 0, "too_close_to_tell": 1}}, "r²SCAN+rVV10 against rev-vdW-DF2": {"on_each_member's_sign": {"agree": 2, "disagree": 0}, "on_each_pair's_order": {"agree": 1, "disagree": 0}, "mean_difference": 0.005, "mean_absolute_difference_as_percent_of_the_mean_size": 5.6, "mean_absolute_difference_in_changes_between_members_as_percent_of_their_mean_size": 22.7}, "optB88-vdW against rev-vdW-DF2": {"on_each_member's_sign": {"agree": 2, "disagree": 0}, "on_each_pair's_order": {"agree": 1, "disagree": 0}, "mean_difference": 0.055, "mean_absolute_difference_as_percent_of_the_mean_size": 12.2, "mean_absolute_difference_in_changes_between_members_as_percent_of_their_mean_size": 31.8}, "RPBE against rev-vdW-DF2": {"on_each_member's_sign": {"agree": 2, "disagree": 0}, "on_each_pair's_order": {"agree": 0, "disagree": 0, "too_close_to_tell": 1}, "mean_difference": 0.3, "mean_absolute_difference_as_percent_of_the_mean_size": 66.7, "mean_absolute_difference_in_changes_between_members_as_percent_of_their_mean_size": 90.9}}}, {"quantity": "the barrier, as the rise from the reactants to the highest of them, the top and the products, in eV", "methods_and_checks": ["Plane-wave PAW DFT. rev-vdW-DF2 made the structures and vibrations, from starts that learned potentials proposed, and r²SCAN+rVV10, optB88-vdW and RPBE are single points on those structures. optB88-vdW is close kin to rev-vdW-DF2, so their agreement shows little, and RPBE has no dispersion, so it binds large fragments too weakly. A star marks what is adsorbed. Each fragment is alone in its cell on a clean face, where a film that grows is crowded and rough. Energies are electronic, with no zero-point energy unless they say so. Against 15 barriers of small molecules on Ru, Rh, Ir and NiAl, derived from measurements (three are those of functionals that match molecular beams, one of them RPBE), the mean absolute error was 0.41 eV (46% of the mean size) in rev-vdW-DF2, 0.50 (55%) in r²SCAN+rVV10, 0.35 (39%) in optB88-vdW and 0.16 (18%) in RPBE. On average rev-vdW-DF2 put the 7 from the gas 0.56 eV (77%) too low, the 5 splittings on the surface 0.29 eV (31%) too low and the 3 recombinations 0.28 eV (22%) too high. In rev-vdW-DF2, 29 differences between them of over 0.2 eV (0.87 on average) were 58% off, and 86% had the right sign. So rev-vdW-DF2 missed our pass mark (0.2 eV and 25%, with differences under 50% off and 85% right in sign). RPBE met it. Trends between faces are barely tested. No measured case had a halogen, a precursor or a large ligand, or was on Mo or a silicide. In all 26 whole reactions that were checked against tabulated enthalpies (of metal halides, carbonyls and RuO₄), all four methods put the way from the gaseous precursor to the film too far uphill, by a mean 1.6 to 1.9 eV a molecule (47% to 57% of the mean size). Their spread doesn't show this error, and how it's shared among the steps is unknown."], "members": [{"member": "D0₂₃-ZrAl₃(110)", "rev-vdW-DF2": 1.76, "r²SCAN+rVV10": 1.84, "optB88-vdW": 1.83, "RPBE": 1.98}, {"member": "ZrSi₂(021)", "rev-vdW-DF2": 1.77, "r²SCAN+rVV10": 1.88, "optB88-vdW": 1.83, "RPBE": 2.05}], "agreement": {"margin": 0.05, "all methods but RPBE": {"on_each_member's_sign": {"agree": 2, "disagree": 0}, "on_each_pair's_order": {"agree": 0, "disagree": 0, "too_close_to_tell": 1}}, "all methods": {"on_each_member's_sign": {"agree": 2, "disagree": 0}, "on_each_pair's_order": {"agree": 0, "disagree": 0, "too_close_to_tell": 1}}, "r²SCAN+rVV10 against rev-vdW-DF2": {"on_each_member's_sign": {"agree": 2, "disagree": 0}, "on_each_pair's_order": {"agree": 0, "disagree": 0, "too_close_to_tell": 1}, "mean_difference": 0.095, "mean_absolute_difference_as_percent_of_the_mean_size": 5.4, "mean_absolute_difference_in_changes_between_members_as_percent_of_their_mean_size": null}, "optB88-vdW against rev-vdW-DF2": {"on_each_member's_sign": {"agree": 2, "disagree": 0}, "on_each_pair's_order": {"agree": 0, "disagree": 0, "too_close_to_tell": 1}, "mean_difference": 0.065, "mean_absolute_difference_as_percent_of_the_mean_size": 3.7, "mean_absolute_difference_in_changes_between_members_as_percent_of_their_mean_size": null}, "RPBE against rev-vdW-DF2": {"on_each_member's_sign": {"agree": 2, "disagree": 0}, "on_each_pair's_order": {"agree": 0, "disagree": 0, "too_close_to_tell": 1}, "mean_difference": 0.25, "mean_absolute_difference_as_percent_of_the_mean_size": 14.2, "mean_absolute_difference_in_changes_between_members_as_percent_of_their_mean_size": null}}}]}